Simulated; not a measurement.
{"formula": "SmBi2O4I", "space_group": "P4/mmm", "property": "lattice thermal conductivity", "of": {"temperature_K": 600}, "method": {"name": "the phonons' Boltzmann equation with three-phonon, four-phonon and isotope scattering, and wave-like tunnelling between branches, on forces from r²SCAN", "program": "Our DFT code, phono3py 4.13 and FourPhonon 1.3, with our own scripts for the force constants", "known_error": "In our test of r²SCAN near 300 K on 7 crystals with such strongly damped phonons, it was typically a factor of 1.4 from the measured value, and mostly too low."}, "notes": ["The conductivity is a mean over directions, for the perfect lattice as it is at 0 K, whether or not that survives to this temperature.", "The force constants were fitted to the forces in 90 randomly displaced supercells, with Born charges found by perturbation theory in our DFT code with r²SCAN.", "The strongest bonds set the cubic forces' share, which says little of a loosely held atom.", "The carriers' medians are weighted by the heat that each mode carries, and that of the free path needn't be the product of the other two. These medians follow whichever modes still carry the heat, so more scattering can raise them.", "The carriers' speed along a direction is only its part that way, and the figures that name no direction are of the mean.", "Branches are counted from the lowest at each wavevector.", "The phonons' mesh has 1,125 wavevectors, and a listed mode's share of the heat is that of all its equivalent wavevectors together. The modes nearest Γ also stand for the longer waves that the mesh misses, so their shares, and those of the lowest frequencies, depend on the mesh. The four-phonon rates are sampled at random, so the lifetime and share of a mode that is scattered mostly that way can be far off.", "Tunnelling between branches is in the conductivity, and is left out of the shares of the heat and of the medians.", "The 4f levels of Sm, which scatter phonons and hold heat in a real crystal, are left out.", "Wavevectors q are in the reciprocal axes of the conventional cell.", "The vibrations are calculated without spin–orbit coupling, which can shift them with such heavy atoms.", "Our tests of these vibrations against measurement had no crystal with a partly filled 4f shell in the core.", "The remaining notes are on the crystal's structure and ground state.", "Sm is calculated as trivalent, with its 4f electrons held in the core, so their moment and levels are left out. Its PAW file is pslibrary's, regenerated with an added f projector that was set by agreement with VASP.", "Sm's empty 4f level may really lie below the conduction band, and narrow the gap.", "The gap in r²SCAN is typically 20 to 30% too narrow, by our tests.", "With spin–orbit coupling a gap in r²SCAN is usually too narrow, so it needn't be nearer the real one than the gap without.", "The ground state's values with spin–orbit coupling are our DFT code's without it, plus the changes that VASP finds in r²SCAN, since our DFT code can't add it with our PAW files that hold 4f electrons in the core."], "caution": "Some of these results are doubtful; see the notes after them.", "values": {"conductivity_W_per_m_K": 2.6, "conductivity_by_axis_W_per_m_K": {"a": 3.6, "b": 3.6, "c": 0.65}, "isotopically_pure_conductivity_W_per_m_K": 2.6, "conductivity_in_100_nm_grains_W_per_m_K": 2.3, "conductivity_by_axis_within_one_100_nm_grain_W_per_m_K": {"a": 3.1, "b": 3.1, "c": 0.52}, "frequency_below_which_heat_is_carried_in_100_nm_grains_cm-1": {"50%": 70, "90%": 312}, "percent_of_heat_by_the_lowest_three_branches_in_100_nm_grains": 48, "lattice_thermal_diffusivity_mm2_per_s": 1.2, "isochoric_heat_capacity_MJ_per_m3_K": 2.1, "heat_carriers": {"median_free_path_nm": 7.2, "median_speed_km_per_s": 2.0, "median_lifetime_ps": 4.4, "percent_of_heat_capacity_that_carries_half_the_heat": 4.1}, "heat_carriers_along_the_best_direction": {"median_speed_km_per_s": 1.7, "median_lifetime_ps": 4.2, "percent_of_heat_capacity_that_carries_half_the_heat": 3.0}, "heat_carriers_along_the_worst_direction": {"median_speed_km_per_s": 1.5, "median_lifetime_ps": 15, "percent_of_heat_capacity_that_carries_half_the_heat": 0.12}, "frequency_below_which_heat_is_carried_cm-1": {"50%": 63, "90%": 297}, "percent_of_heat_by_frequency_cm-1": {"0 to 50": 40, "50 to 100": 37, "100 to 150": 7, "150 to 200": 2, "200 to 250": 1, "250 to 300": 4, "300 to 350": 5, "over 350": 5}, "percent_of_heat_by_branch": {"1": 14, "2": 22, "3": 17, "4": 6, "5": 6, "6": 5, "7 to 24": 30}, "modes_that_carry_the_most_heat": [{"branch": 2, "at": "q = (1/15, 0, 0)", "equivalent_wavevectors": 4, "frequency_cm-1": 17, "speed_km_per_s": 2.8, "lifetime_ps": 60, "percent_of_heat": 3.4}, {"branch": 3, "at": "q = (1/15, 0, 0)", "equivalent_wavevectors": 4, "frequency_cm-1": 25, "speed_km_per_s": 4.3, "lifetime_ps": 20, "percent_of_heat": 2.6}, {"branch": 1, "at": "q = (1/15, 0, 1/5)", "equivalent_wavevectors": 8, "frequency_cm-1": 18, "speed_km_per_s": 2.0, "lifetime_ps": 37, "percent_of_heat": 2.0}, {"branch": 3, "at": "q = (1/15, 1/15, 1/5)", "equivalent_wavevectors": 8, "frequency_cm-1": 39, "speed_km_per_s": 3.7, "lifetime_ps": 11, "percent_of_heat": 1.8}, {"branch": 2, "at": "q = (1/15, 1/15, 0)", "equivalent_wavevectors": 4, "frequency_cm-1": 18, "speed_km_per_s": 2.2, "lifetime_ps": 50, "percent_of_heat": 1.5}, {"branch": 2, "at": "q = (2/15, 1/15, 0)", "equivalent_wavevectors": 8, "frequency_cm-1": 30, "speed_km_per_s": 2.4, "lifetime_ps": 21, "percent_of_heat": 1.3}, {"branch": 3, "at": "q = (1/15, 0, 1/5)", "equivalent_wavevectors": 8, "frequency_cm-1": 29, "speed_km_per_s": 3.3, "lifetime_ps": 8.4, "percent_of_heat": 1.3}, {"branch": 2, "at": "q = (1/15, 0, 1/5)", "equivalent_wavevectors": 8, "frequency_cm-1": 20, "speed_km_per_s": 2.4, "lifetime_ps": 15, "percent_of_heat": 1.3}], "heat_capacity_weighted_anharmonic_linewidth_percent_of_frequency": 6.9, "cubic_forces_at_classical_thermal_displacements_percent_of_harmonic": 22, "four_phonon_percent_of_heat_carrying_phonons_scattering": 22, "tunnelling_percent_of_conductivity": 11}, "structure": {"cell": {"a": 3.951, "c": 9.713}, "sites": [["Sm", "1a", 0, 0, 0], ["Bi", "2h", 0.5, 0.5, 0.2569], ["O", "4i", 0, 0.5, 0.1466], ["I", "1b", 0, 0, 0.5]], "relaxed_in": "r²SCAN", "starting_structure": "a measured one from the Crystallography Open Database"}, "ground_state": {"method": "r²SCAN", "program": "our DFT code", "energy_above_hull_meV_per_atom": 0, "magnetic_order_without_4f_moments": "none"}, "notes_on_the_results": {"notes": ["The conductivity would be 39% higher without four-phonon scattering, and 1% lower in the relaxation-time approximation.", "Our own correction for the longest sound waves, which phono3py's mesh samples poorly, gives 6% of the conductivity.", "The grains' walls are taken to scatter every phonon. The conductivity in grains includes 0.30 W/(m K) of tunnelling, which was calculated again with the walls' scattering added to the modes' widths. The values by axis within one grain include tunnelling.", "Tunnelling isn't calculated again for the mean values without four-phonon scattering and with one isotope of each element, but is held at 0.30 W/(m K).", "By the fitted force constants, the lowest optical mode at Γ is 54 cm⁻¹, moving the atoms mostly perpendicular to c, with 82% of its kinetic energy on I and 15% on Bi; and the lowest mode of the waves that double the cell, at Z, is 22 cm⁻¹, moving the atoms mostly perpendicular to c, with 69% of its kinetic energy on Bi and 23% on Sm. Under 40 cm⁻¹ the fit can be off by tens of cm⁻¹, and can hide a weak instability. A mode can be low because its atoms are heavy, so these shares needn't show which atom is held most loosely.", "At 600 K its phonons are strongly damped. Heat then also shifts their frequencies, which is left out, and can change the value by a third or more.", "A separate calculation of its harmonic spectrum, by frozen waves, found no imaginary mode at its own wavevectors.", "The remaining notes are on the crystal's structure and ground state.", "The ground state's band edges weren't searched for again with spin–orbit coupling, so its gap with that may be too wide."]}, "run_times": {"this_property": ["Drawing of randomly displaced supercells: 2 s on 4 vCPUs (AMD EPYC).", "Our DFT code, r²SCAN single point, 66 runs: from 15 s (24 atoms, 12 k-points) to 36 s (32 atoms, 12 k-points) on 4 vCPUs (AMD EPYC), summing to 29 min.", "Our DFT code, r²SCAN single point, 28 runs: from 7 s (40 atoms, 10 k-points) to 24 s (40 atoms, 3×3×3 k-mesh) on 16 vCPUs (AMD EPYC), summing to 6.4 min.", "Our DFT code, r²SCAN DFPT permittivity and Born charges with their ground state (8 atoms, 100 k-points, 400-point k-mesh for the field's response in a reduced basis, 864-point k-mesh for the sum of the electric susceptibility): 2.3 min on 4 vCPUs (AMD EPYC).", "phono3py and FourPhonon, phonon Boltzmann transport with three-phonon scattering and randomly sampled four-phonon processes, after a fit of force constants to given forces (8 atoms, 1,125 three-phonon q-points): 2.4 min on 16 vCPUs (Intel Xeon).", "Together these used 4.4 vCPU-hours."]}}